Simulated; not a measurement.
{"formula": "Cm(NO3)(SO4)·3H2O", "space_group": "P2_1/m", "property": "refractive index and optical absorption", "method": {"name": "r²SCAN+rVV10 by independent particles, moved to HSE06's gap, without excitons, local fields, phonons or spin–orbit coupling", "program": "dft", "known_error": "We have no test on magnets, and in our tests on 54 other crystals with direct gaps over 1.2 eV, it missed the refractive index measured below the gap by 3% on average."}, "notes": ["Spin–orbit coupling, which is left out, narrows the band gap by an estimated 0.72 eV, and may move the onsets by as much.", "The nitrate ion also absorbs light near 4.1 eV, by an excitation within the ion, which a band gap leaves out (in water at 303 nm: Holliman et al., 2017, Sci. Rep. 7, 11105).", "The onsets share the error of HSE06's gap. We have no test on such magnets, and in our tests on four magnetic dioxides of actinides HSE06 missed the measured gap by 0.3 eV on average.", "Coordinates of k are in the reciprocal axes of the conventional cell.", "The remaining notes are on the crystal's structure and ground state.", "Nearly all the compounds of Cm from which the hull is built are copies of like elements' compounds, so a missing competing phase is likelier than usual.", "The gap in r²SCAN+rVV10 is typically 20 to 30% too narrow, by our tests.", "With spin–orbit coupling a gap in r²SCAN+rVV10 is usually too narrow, so it needn't be nearer the real one than the gap without.", "r²SCAN+rVV10 can choose the wrong magnetic order, or give one to a crystal that really has none."], "caution": "The crystal's structure or ground state is in some doubt; see the notes after the results.", "structure": {"cell": {"a": 6.078, "b": 6.947, "c": 8.866, "beta": 93.8}, "sites": [["N", "2e", 0.1775, 0.25, 0.023], ["H", "4f", 0.025, 0.0508, 0.2722], ["H", "4f", 0.102, 0.5847, 0.4054], ["H", "4f", 0.2773, 0.636, 0.0573], ["Cm", "2e", 0.3482, 0.25, 0.7117], ["S", "2e", 0.4999, 0.25, 0.3813], ["O", "2e", 0.079, 0.25, 0.1398], ["O", "2e", 0.2773, 0.25, 0.4416], ["O", "2e", 0.6814, 0.25, 0.8833], ["O", "2e", 0.6573, 0.25, 0.518], ["O", "4f", 0.0248, 0.0487, 0.6612], ["O", "4f", 0.2283, 0.0953, 0.9592], ["O", "4f", 0.4735, 0.578, 0.7127]], "relaxed_in": "r²SCAN+rVV10", "starting_structure": "a guess, made by putting other elements into another crystal's structure, with its cell estimated from like compounds, by learned potentials and a fit to DFT's volumes"}, "values": {"refractive_index_at_long_wavelengths": 1.64, "electronic_permittivity": 2.69, "refractive_index_at_589_nm": 1.65, "refractive_index_at_589_nm_by_polarisation": {"at 25° from a": 1.57, "along b": 1.69, "at 22° from c": 1.7}, "birefringence_at_long_wavelengths": 0.122, "birefringence_at_589_nm": 0.131, "abbe_number": 60, "onset_of_direct_absorption_at_1_per_μm_eV": 5.18, "onset_above_band_gap_eV": 0.09, "onset_of_direct_absorption_at_10_per_μm_eV": 6.79, "direct_absorption_at_589_nm_per_μm": 0, "efficiency_of_an_ideal_solar_cell_0.5_μm_thick_by_direct_absorption_percent": 0.0}, "ground_state": {"method": "r²SCAN+rVV10", "program": "dft", "energy_above_hull_meV_per_atom": 0, "magnetic_order": "antiferromagnetic", "kind_of_order_is_decided_in_this_method": false}, "notes_on_the_results": {"notes": ["Every transition is moved up by 1.68 eV, which makes the least direct gap 5.13 eV, as in HSE06. The band gap in HSE06 is 5.09 eV, and without phonons nothing is absorbed between the two.", "The transition across r²SCAN+rVV10's least direct gap, at the zone-boundary point k = (0, 0, 0.5), is forbidden or nearly so: its Kane energy 2|p|²/m is under 0.01 eV. The first transition at that point whose mean Kane energy is 1 eV or more lies 2.01 eV higher.", "Some polarisation reaches 1 per μm at 5.16 eV, and at 6.54 eV all of them do, a spread of 1.38 eV. The first polarisation lies at 24° from c and the last nearly perpendicular to the bc plane, 72° apart. In between, the strongest absorption falls back to 0.49 per μm, at 5.88 eV.", "Up to 12 eV, the mean ε₂, smoothed by 0.1 eV, has peaks of 2.5 at 7.5 eV and 1.6 at 9.1 eV.", "In a magnet one shift for all transitions is crude, and those within an ion's own shell, which colour many such crystals, are missing. Local fields would lower the index and the absorption most for light polarised perpendicular to its chains. If p, d or f levels of Cm form a band edge, spin–orbit coupling mixes them, which can brighten a weak or forbidden transition, though not one that parity forbids, and can shrink the spread between polarisations. r²SCAN+rVV10 misplaces the f levels of Cm, so the transitions from or to them are unreliable.", "The remaining notes are on the crystal's structure and ground state.", "The magnetic order is undecided, since the lowest states are too close to rank with confidence.", "The gap depends on the order: in r²SCAN+rVV10 and on the same k-points, another state, with a net moment of 7.0 μB per formula unit, has a gap that is 0.07 eV narrower."]}, "run_times": {"this_property": ["HSE06 single point with band energies (38 atoms, 18 k-points, bands at 6 k-points, spin-polarised): 3.5 min on 16 vCPUs (AMD EPYC).", "r²SCAN+rVV10 single point with independent-particle optics, 2 runs (38 atoms, 120 k-points, spin-polarised): 2.5 min (1 k-point for the optics, 78 empty bands) and 11 min (116 empty bands, k·p interpolation between the k-points) on 16 vCPUs.", "Together these used 4.5 vCPU-hours."]}}